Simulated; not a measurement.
{"formula": "RbOs2O6", "space_group": "Fd-3m", "property": "sound speeds, the Debye temperature, and rough estimates of the thermal conductivity", "method": {"name": "Christoffel's equation for sound, starting from the crystal as relaxed in LAK", "program": "VASP 6.6.1", "run_in": "LAK", "by_quantity": ["Debye temperature, longitudinal speed of sound, transverse speed of sound: LAK, from the elastic constants"], "in_general": "The elastic constants, from strained cells in the ground state's own method, give the speeds and the Debye temperature. Cahill's model gives the conductivity of a glass, and Slack's formula a rough one for the crystal, with no scattering calculated and the anharmonicity guessed from Poisson's ratio. In our test on 51 measured crystals, with r²SCAN's elastic constants, Slack's was typically off by a factor of 2.6, either way. The ground state's own program gives the stresses. Our own scripts fit the elastic constants to them, and apply the published formulas.", "caveats": ["The ground state's runs didn't search the filling of the open d or f shell, so a state of lower energy, perhaps with a gap, may have been missed."]}, "values": {"longitudinal_sound_speed_of_a_polycrystal_in_km/s": 5.83, "shear_sound_speed_of_a_polycrystal_in_km/s": 3.41, "Debye_mean_of_the_sound_speeds_in_km/s": 3.78, "highest_sound_speed_in_any_direction_in_km/s": 5.96, "lowest_sound_speed_in_any_direction_in_km/s": 3.18, "acoustic_impedance_of_a_polycrystal_in_MRayl": 41.2, "Debye_temperature_from_the_elastic_constants_in_K": 459, "least_lattice_thermal_conductivity_at_300_K_by_Cahill's_model_in_W/(m_K)": 1.02, "lattice_thermal_conductivity_at_300_K_by_Slack's_formula_in_W/(m_K)": null}, "structure": {"origin_choice": 2, "cell": {"a": 10.186}, "sites": [["Rb", "8a", 0.125, 0.125, 0.125], ["Os", "16d", 0.5, 0.5, 0.5], ["O", "48f", 0.4324, 0.125, 0.125]], "relaxed_in": "LAK", "starting_structure": "a measured one from the Crystallography Open Database"}, "notes_on_the_results": {"notes": ["Sound, from the elastic constants by VASP's LAK: in a polycrystal 5.83 km/s lengthwise and 3.41 in shear, from a bulk modulus of 131 GPa, a shear modulus of 82.1 GPa and a density of 7.06 g/cm³. Its acoustic impedance is 41.2 MRayl.", "The three waves' speeds in km/s are 5.66, 3.57 and 3.57 along a. Over all directions they range from 3.18 to 5.96.", "Debye temperature: 459 K, from a mean speed of 3.78 km/s, which is over the single crystal's directions and weights the slowest waves most.", "Cahill's model gives 1.02 W/(m K) at 300 K for the conductivity that its lattice would have as a glass, which is roughly the least that it could have.", "In LAK it is a metal, whose electrons carry and scatter heat, so Slack's estimate is left out."]}, "run_times": {"this_calculation": ["The learned potential PET-OMat, finite-difference Hessian to precondition DFT's relaxation, 5 runs (18 atoms): 10 to 11 s each on 4 vCPUs (AMD EPYC), summing to 52 s.", "VASP, LAK relaxation in a fixed cell for the elastic constants, 5 runs (18 atoms, 8×8×8 k-mesh, spin-polarised): from 16 min (3 steps) to 95 min (6 steps) on 32 vCPUs, summing to 5.3 h.", "Together these used 170 vCPU-hours."]}}